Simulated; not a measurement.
{"formula": "RbH2PO4", "space_group": "P2_1/c", "property": "refractive index and optical absorption", "method": {"name": "r²SCAN by independent particles, moved to HSE06's gap, without excitons, local fields, phonons or spin–orbit coupling", "program": "dft", "known_error": "In our tests on 54 crystals with direct gaps over 1.2 eV, it missed the refractive index measured below the gap by 3% on average, while Abbe numbers were about a quarter too high, and absorption near the edge was often only half the measured."}, "notes": ["The onsets share the error of HSE06's gap. In our tests on 19 crystals other than halides to which it gave over 6 eV, HSE06 missed the measured gap, mostly an edge of absorption, by 0.65 eV on average, and was usually too narrow.", "The remaining notes are on the crystal's structure and ground state.", "The gap in r²SCAN is typically 20 to 30% too narrow, by our tests."], "caution": "The crystal's structure or ground state is in some doubt; see the notes after the results.", "values": {"refractive_index_at_long_wavelengths": 1.51, "electronic_permittivity": 2.28, "refractive_index_at_589_nm": 1.52, "refractive_index_at_589_nm_by_polarisation": {"along b": 1.5, "nearly perpendicular to the bc plane": 1.52, "at 8° from c": 1.53}, "birefringence_at_long_wavelengths": 0.026, "birefringence_at_589_nm": 0.027, "abbe_number": 87, "onset_of_direct_absorption_at_1_per_μm_eV": 8.33, "onset_above_band_gap_eV": 1.2, "onset_of_direct_absorption_at_10_per_μm_eV": 9.06, "direct_absorption_at_589_nm_per_μm": 0, "efficiency_of_an_ideal_solar_cell_0.5_μm_thick_by_direct_absorption_percent": 0.0}, "measured": ["Measured on RbH2PO4 (I-42d): refractive index 1.51 (in the basal plane).", "Measured on RbH2PO4 (I-42d): refractive index 1.49 (single crystal, at 1060 nm, in the basal plane).", "Measured on RbH2PO4 (I-42d): refractive index 1.4941 (at 1000 nm, in the basal plane).", "Measured on RbH2PO4 (I-42d): refractive index 1.4926 (at 1064.2 nm, in the basal plane, 298 K).", "Measured on RbH2PO4 (I-42d): refractive index 1.5125 (at 500 nm, in the basal plane).", "Measured on RbH2PO4 (I-42d): refractive index 1.5434 (at 300 nm, in the basal plane)."], "structure": {"cell": {"a": 7.604, "b": 6.19, "c": 9.521, "beta": 108.13}, "sites": [["Rb", "4e", 0.2694, 0.2351, 0.2905], ["H", "2a", 0, 0, 0], ["H", "2c", 0, 0, 0.5], ["H", "4e", 0.3567, 0.7264, 0.3335], ["P", "4e", 0.2365, 0.7458, 0.0188], ["O", "4e", 0.0821, 0.5923, 0.9289], ["O", "4e", 0.1601, 0.5211, 0.5084], ["O", "4e", 0.3254, 0.6689, 0.1751], ["O", "4e", 0.3943, 0.7439, 0.9439]], "relaxed_in": "r²SCAN", "starting_structure": "a calculated one from the Materials Project"}, "ground_state": {"method": "r²SCAN", "program": "dft", "energy_above_hull_meV_per_atom": 9, "magnetic_order": "none"}, "notes_on_the_results": {"notes": ["Every transition is moved up by 1.14 eV, which makes the least direct gap 7.13 eV, as in HSE06. That is also its band gap.", "The transition across r²SCAN's least direct gap, at Γ, is forbidden or nearly so: its Kane energy 2|p|²/m is under 0.01 eV. The first transition at that point whose mean Kane energy is 1 eV or more lies 1.46 eV higher.", "Direct absorption that is under 1 per μm, but can still matter in a thick piece, begins at the least direct gap of 7.13 eV.", "Some polarisation reaches 1 per μm at 8.19 eV, and at 8.48 eV all of them do, a spread of 0.29 eV. The first polarisation lies nearly perpendicular to the ab plane and the last at 12° from a, 87° apart.", "Up to 14 eV, the mean ε₂, smoothed by 0.1 eV, has a peak of 2.3 at 13.3 eV.", "The remaining notes are on the crystal's structure and ground state.", "The crystal lies 9 meV per atom above another structure of this formula, one from the Materials Project in space group Fdd2."]}, "run_times": {"this_property": ["HSE06 single point with band energies (32 atoms, 12 k-points, bands at 6 k-points): 16 s on 16 vCPUs (AMD EPYC).", "r²SCAN single point with independent-particle optics (32 atoms, 36 k-points, 18-point k-mesh for the optics, 179 bands, k·p interpolation between the k-points): 79 s on 4 vCPUs (AMD EPYC).", "r²SCAN single point with independent-particle optics (32 atoms, 36 k-points, 1 k-point for the optics, 64 empty bands): 12 s on 16 vCPUs (AMD EPYC).", "Together these used 13 vCPU-minutes."]}}